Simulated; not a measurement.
{"formula": "Sr2SnSe5", "space_group": "P2_12_12", "property": "a calculation that gave no result", "of": "the gap in a hybrid made for molecules, with unscreened exchange at long range", "method": {"name": "a long-range corrected hybrid, starting from the crystal as relaxed in r²SCAN+rVV10", "program": "The DFT code and perhaps", "settings": {"hybrid": "LC-wPBE"}, "in_general": "CAM-B3LYP (Yanai et al., 2004) and LC-ωPBE (Vydrov and Scuseria, 2006) lack a crystal's screening. Spin–orbit coupling and zero-point motion are left out. Allowing for those, in our tests CAM-B3LYP's gaps were 1 to 3 eV too wide in semiconductors and main-group oxides, and LC-ωPBE's 4 to 5, reaching 5 and 7 with partly filled d shells. CAM-B3LYP was within about 1 eV in alkali halides and alkaline-earth fluorides. The DFT code gives the levels and the moments. Our own scripts find the band edges, taking levels between the k-mesh's points from a like hybrid of shorter range."}, "notes": ["Its times may leave out other runs that it had begun."], "structure": {"cell": {"a": 12.113, "b": 16.569, "c": 8.609}, "sites": [["Sr", "4c", 0.1154, 0.1786, 0.2555], ["Sr", "4c", 0.1185, 0.1793, 0.758], ["Sr", "4c", 0.2461, 0.4305, 0.2426], ["Sr", "4c", 0.2484, 0.4292, 0.74], ["Sn", "4c", 0.0529, 0.6051, 0.5068], ["Sn", "4c", 0.09, 0.672, 0.9859], ["Se", "2a", 0, 0, 0.3462], ["Se", "2a", 0, 0, 0.8393], ["Se", "2b", 0, 0.5, 0.2789], ["Se", "2b", 0, 0.5, 0.727], ["Se", "4c", 0.0574, 0.8904, 0.5117], ["Se", "4c", 0.061, 0.8917, 0.0104], ["Se", "4c", 0.1208, 0.3255, 0.9954], ["Se", "4c", 0.1314, 0.3186, 0.4949], ["Se", "4c", 0.1267, 0.736, 0.7183], ["Se", "4c", 0.1317, 0.7488, 0.2328], ["Se", "4c", 0.2418, 0.0726, 0.5133], ["Se", "4c", 0.2462, 0.5697, 0.9875]], "relaxed_in": "r²SCAN+rVV10", "starting_structure": "a measured one from the Crystallography Open Database"}, "notes_on_the_results": {"notes": ["The run of LC-ωPBE didn't finish."]}, "run_times": {"this_calculation": ["LC-ωPBE single point (64 atoms, 4 k-points): 19 min on 32 vCPUs (AMD EPYC).", "The DFT code, double-range-separated hybrid single point with band energies, unfinished (64 atoms, 4 k-points, bands at 2 k-points): 13 h on 32 vCPUs (AMD EPYC).", "Together these used 410 vCPU-hours."]}}